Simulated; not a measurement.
{"material": "amorphous La₀.₆Hf₀.₄O₁.₇ on InAlAs₂", "family": "amorphous insulators on silicon, germanium and other cubic channels", "design": {"channel": "InAlAs2", "host": "La", "guest": "Hf", "share": 0.4, "nitrogen": 0}, "what": "one periodic stack of amorphous La₀.₆Hf₀.₄O₁.₇ and InAlAs₂(001), with two interfaces", "formula": "Al24Hf20In24La30As40O97", "method": "A stack is periodic, with two abrupt interfaces on InAlAs₂(001), and has no native oxide, interlayer, hydrogen or fixed charge. Both of the channel's faces end in Al and In. The insulator has just enough extra anions to take the electrons of the faces' cut bonds. The channel is an unstrained, ordered cell of eight atoms, and not a random alloy. The insulator was melted and quenched between the faces by the learned potential PET-MAD, with every mass set to 25 u, under restraints that keep the channel whole, its back bonds free of anions, the anions apart and the film unpolarised. Then r²SCAN relaxed it for up to about eight steps at one k-point, with the channel's inner planes held, and lined up the two sides by the potentials at their atoms. The insulator's edges are medians over 6 cells of the glass alone, which PET-MAD quenched and r²SCAN relaxed. They are from PBE0 with 1/ε∞ of exact exchange, in one snapshot of PET-MAD's zero-point and 300 K vibrations. The channel's edges are HSE06's at r²SCAN's lattice, with the valence edge raised as spin–orbit coupling raises r²SCAN's. The code is our DFT code, but for the channel's lattice and spin–orbit shift and the glass's ε∞, which are VASP's.", "check_against_measurements": {"summary": "This method failed its check, against internal photoemission from one group on 12 channels and photoemission from seven groups on silicon. Between channels, a change in the insulator's conduction edge over the channel's valence edge was 0.68 eV off (root mean square), where 0.5 was allowed and predicting no change gives 0.70. A change of insulator was 0.69 eV off for electrons, against 0.64, and 0.87 for holes, against 0.92. Without silica, both were about twice as far off as predicting no change. Against internal photoemission, the conduction edges of insulators other than silica lay 0.5 eV too low on silicon, on average, and 0.5 eV too high on germanium. Barriers for holes were 0.7 eV too high on average, and Al₂O₃'s and HfO₂'s on silicon 0.9 to 2.3 eV too high. Nine of the alloy channels weren't compared, SiGe among them. The channel's gap, which the barrier for electrons subtracts, is unchecked, as are the density, the permittivity and the bonds.", "properties": {}}, "caveats": ["The potential feels no long-range field, and it sets where the ions near the interface end up, and so the interface's dipole. Melting eight pairs again in r²SCAN moved their mean barriers by up to 0.7 eV, and the standard errors leave that out.", "A stack has a gap if r²SCAN gives it over 0.3 eV at its one k-point. The others are averaged in, and the mean is unsound if they are the majority.", "By our own rule, a cell is partly crystallised if its cations' strongest Bragg peak is over half a perfect crystal's. Glassy ones have 0.15 to 0.4 of it, and some lie between.", "The hybrid's gaps of these glasses can miss those of real films by about 2 eV either way. Silica's is 9.9 eV against a measured 8.9 (Afanas'ev and Stesmans, 2000)."], "this_stack": {"electron_barrier_ev": 1.963, "hole_barrier_ev": 2.344, "r2scan_gap_at_one_k_point_ev": 1.656}, "mean_of_all_stacks": {"electron_barrier_ev": 2.003, "hole_barrier_ev": 2.304, "percent_with_a_gap": 100.0}, "partly_crystallised": false, "strongest_bragg_peak_of_the_cations": 0.318, "mean_atom_of_the_channel_faces": {"bonds_to_insulator_anions": 2.0, "bonds_to_insulator_cations": 0.125, "bonds_along_the_face": 0.0, "share_with_under_four_bonds": 0.0}, "largest_force_left_ev_angstrom": 0.484, "quench_ps": 14.1, "structure_from_learned_potential": {"lattice_angstrom": [[11.771, 0.0, 0.0], [0.0, 11.771, 0.0], [0.0, 0.0, 33.44]], "sites_fractional": [["Al", 0.0493, 0.0138, 0.4441], ["In", 0.2444, 0.235, 0.4358], ["Al", 0.9779, 0.4741, 0.4533], ["In", 0.2841, 0.7631, 0.431], ["Al", 0.4581, 0.9959, 0.4452], ["In", 0.7728, 0.2627, 0.4431], ["Al", 0.5251, 0.5164, 0.4389], ["In", 0.75, 0.7389, 0.4315], ["As", 0.1097, 0.3803, 0.4015], ["As", 0.3856, 0.1236, 0.3926], ["As", 0.1212, 0.872, 0.3947], ["As", 0.3966, 0.6162, 0.3917], ["As", 0.6185, 0.3659, 0.399], ["As", 0.8996, 0.1208, 0.4013], ["As", 0.6038, 0.8804, 0.3997], ["As", 0.9022, 0.6144, 0.3991], ["Al", 0.0003, 0.2505, 0.3539], ["In", 0.2493, 0.9994, 0.3498], ["Al", 0.002, 0.7484, 0.3523], ["In", 0.2453, 0.4968, 0.3523], ["Al", 0.503, 0.2502, 0.3517], ["In", 0.7511, 0.0017, 0.3558], ["Al", 0.5048, 0.7542, 0.3512], ["In", 0.7518, 0.4997, 0.3538], ["As", 0.1142, 0.125, 0.308], ["As", 0.3858, 0.375, 0.308], ["As", 0.1142, 0.625, 0.308], ["As", 0.3858, 0.875, 0.308], ["As", 0.6142, 0.125, 0.308], ["As", 0.8858, 0.375, 0.308], ["As", 0.6142, 0.625, 0.308], ["As", 0.8858, 0.875, 0.308], ["Al", 0.0, 0.0, 0.264], ["In", 0.25, 0.25, 0.264], ["Al", 0.0, 0.5, 0.264], ["In", 0.25, 0.75, 0.264], ["Al", 0.5, 0.0, 0.264], ["In", 0.75, 0.25, 0.264], ["Al", 0.5, 0.5, 0.264], ["In", 0.75, 0.75, 0.264], ["As", 0.1142, 0.375, 0.22], ["As", 0.3858, 0.125, 0.22], ["As", 0.1142, 0.875, 0.22], ["As", 0.3858, 0.625, 0.22], ["As", 0.6142, 0.375, 0.22], ["As", 0.8858, 0.125, 0.22], ["As", 0.6142, 0.875, 0.22], ["As", 0.8858, 0.625, 0.22], ["Al", 0.0, 0.25, 0.176], ["In", 0.25, 0.0, 0.176], ["Al", 0.0, 0.75, 0.176], ["In", 0.25, 0.5, 0.176], ["Al", 0.5, 0.25, 0.176], ["In", 0.75, 0.0, 0.176], ["Al", 0.5, 0.75, 0.176], ["In", 0.75, 0.5, 0.176], ["As", 0.1142, 0.125, 0.132], ["As", 0.3858, 0.375, 0.132], ["As", 0.1142, 0.625, 0.132], ["As", 0.3858, 0.875, 0.132], ["As", 0.6142, 0.125, 0.132], ["As", 0.8858, 0.375, 0.132], ["As", 0.6142, 0.625, 0.132], ["As", 0.8858, 0.875, 0.132], ["Al", 0.997, 0.0045, 0.09], ["In", 0.2471, 0.2551, 0.0869], ["Al", 0.0057, 0.5001, 0.0877], ["In", 0.2503, 0.7478, 0.0902], ["Al", 0.5053, 0.0006, 0.0874], ["In", 0.7522, 0.2436, 0.0878], ["Al", 0.5033, 0.4956, 0.0895], ["In", 0.7483, 0.7535, 0.0872], ["As", 0.1289, 0.3966, 0.0393], ["As", 0.3894, 0.1289, 0.0458], ["As", 0.1234, 0.8882, 0.0506], ["As", 0.3906, 0.6256, 0.0492], ["As", 0.6025, 0.3585, 0.0435], ["As", 0.8953, 0.1294, 0.0416], ["As", 0.6245, 0.8872, 0.0398], ["As", 0.8973, 0.6309, 0.0441], ["Al", 0.0467, 0.2357, 0.0035], ["In", 0.2596, 0.0011, 0.0026], ["Al", 0.0118, 0.7885, 0.0028], ["In", 0.2908, 0.5112, 0.9932], ["Al", 0.4596, 0.2631, 0.9942], ["In", 0.7852, 0.9927, 0.9932], ["Al", 0.4829, 0.7612, 0.0049], ["In", 0.7603, 0.4767, 0.0142], ["O", 0.3632, 0.1707, 0.7714], ["La", 0.8709, 0.2415, 0.6627], ["O", 0.7733, 0.1604, 0.8214], ["La", 0.1999, 0.3638, 0.6085], ["O", 0.1718, 0.7844, 0.5881], ["O", 0.106, 0.9828, 0.6483], ["O", 0.5464, 0.7668, 0.8141], ["O", 0.6291, 0.6155, 0.4499], ["O", 0.1158, 0.199, 0.801], ["O", 0.065, 0.2504, 0.6411], ["Hf", 0.3895, 0.9247, 0.6846], ["O", 0.0191, 0.6833, 0.8179], ["Hf", 0.1449, 0.3005, 0.8468], ["O", 0.3719, 0.6258, 0.8508], ["O", 0.3823, 0.8501, 0.9818], ["O", 0.2999, 0.3771, 0.8432], ["O", 0.3581, 0.8995, 0.4627], ["O", 0.2569, 0.7525, 0.799], ["La", 0.8447, 0.0928, 0.8806], ["O", 0.5473, 0.558, 0.7457], ["O", 0.077, 0.8444, 0.7521], ["O", 0.3008, 0.2007, 0.6533], ["Hf", 0.4916, 0.9212, 0.5724], ["La", 0.1696, 0.5989, 0.8497], ["O", 0.518, 0.0926, 0.4782], ["Hf", 0.6601, 0.0498, 0.5071], ["La", 0.7877, 0.6971, 0.8545], ["La", 0.9159, 0.4014, 0.9128], ["O", 0.3696, 0.9642, 0.8172], ["O", 0.3888, 0.3762, 0.9702], ["O", 0.2592, 0.6889, 0.4885], ["O", 0.2319, 0.2071, 0.8922], ["O", 0.6464, 0.8845, 0.6045], ["O", 0.811, 0.0115, 0.5445], ["O", 0.8244, 0.4286, 0.5674], ["O", 0.1023, 0.2976, 0.554], ["La", 0.4902, 0.184, 0.622], ["O", 0.3654, 0.2463, 0.5716], ["O", 0.0001, 0.0041, 0.922], ["La", 0.2077, 0.04, 0.7811], ["O", 0.8007, 0.6162, 0.6142], ["O", 0.8868, 0.372, 0.4724], ["O", 0.4599, 0.3473, 0.7017], ["O", 0.8408, 0.1805, 0.5991], ["La", 0.9262, 0.6009, 0.551], ["O", 0.146, 0.1078, 0.4659], ["O", 0.7577, 0.9086, 0.6999], ["Hf", 0.1111, 0.1328, 0.9265], ["O", 0.3047, 0.6302, 0.9446], ["O", 0.5853, 0.893, 0.5217], ["O", 0.8212, 0.784, 0.787], ["O", 0.1539, 0.7834, 0.8875], ["La", 0.9206, 0.5635, 0.6715], ["O", 0.7837, 0.2728, 0.8968], ["O", 0.5577, 0.324, 0.7893], ["O", 0.0439, 0.5354, 0.4946], ["O", 0.339, 0.6456, 0.633], ["O", 0.4896, 0.1721, 0.9552], ["La", 0.9143, 0.1869, 0.7727], ["O", 0.5165, 0.1271, 0.8733], ["O", 0.0795, 0.5498, 0.5971], ["O", 0.08, 0.4398, 0.875], ["O", 0.0154, 0.9154, 0.4813], ["Hf", 0.2683, 0.803, 0.9346], ["O", 0.749, 0.1805, 0.7235], ["O", 0.4847, 0.0809, 0.6981], ["O", 0.712, 0.9929, 0.9369], ["La", 0.2231, 0.8568, 0.5216], ["O", 0.7182, 0.2159, 0.5021], ["La", 0.4297, 0.4756, 0.8035], ["Hf", 0.0406, 0.8973, 0.5987], ["Hf", 0.394, 0.8009, 0.8333], ["O", 0.7646, 0.9634, 0.4716], ["O", 0.2801, 0.5503, 0.7486], ["Hf", 0.753, 0.0258, 0.6018], ["O", 0.6544, 0.7101, 0.9006], ["O", 0.9987, 0.1089, 0.7073], ["O", 0.8836, 0.9371, 0.6266], ["Hf", 0.6937, 0.4692, 0.6048], ["La", 0.6511, 0.3856, 0.7293], ["O", 0.2015, 0.2775, 0.7183], ["La", 0.9601, 0.9052, 0.6945], ["La", 0.703, 0.3483, 0.8389], ["O", 0.2374, 0.9797, 0.9397], ["O", 0.2893, 0.7804, 0.7038], ["O", 0.6786, 0.1063, 0.6494], ["O", 0.5604, 0.6725, 0.9743], ["La", 0.6876, 0.7492, 0.6501], ["O", 0.5604, 0.5745, 0.638], ["O", 0.5988, 0.561, 0.5597], ["O", 0.0597, 0.6081, 0.7317], ["O", 0.9838, 0.0119, 0.7943], ["La", 0.5229, 0.1049, 0.8036], ["La", 0.5182, 0.0011, 0.9243], ["Hf", 0.1398, 0.4383, 0.7276], ["O", 0.5242, 0.8265, 0.696], ["O", 0.8954, 0.8508, 0.9786], ["La", 0.2482, 0.4987, 0.4997], ["Hf", 0.8726, 0.884, 0.5093], ["La", 0.4162, 0.2881, 0.8972], ["O", 0.8272, 0.5082, 0.8482], ["O", 0.4595, 0.489, 0.4847], ["Hf", 0.4485, 0.5984, 0.5899], ["O", 0.3401, 0.4913, 0.564], ["O", 0.5811, 0.3432, 0.5922], ["Hf", 0.1434, 0.1323, 0.6734], ["Hf", 0.3633, 0.2123, 0.7138], ["O", 0.7883, 0.6588, 0.7048], ["O", 0.2657, 0.0391, 0.711], ["O", 0.0358, 0.745, 0.654], ["O", 0.1868, 0.5096, 0.6707], ["La", 0.2255, 0.1501, 0.5337], ["La", 0.4941, 0.3257, 0.5259], ["O", 0.794, 0.7327, 0.4981], ["O", 0.3503, 0.9832, 0.5478], ["O", 0.0163, 0.2069, 0.8789], ["O", 0.4485, 0.7503, 0.5641], ["O", 0.7594, 0.4097, 0.6587], ["La", 0.4898, 0.6082, 0.9086], ["O", 0.9177, 0.8713, 0.8606], ["O", 0.9476, 0.8005, 0.5577], ["O", 0.9023, 0.6982, 0.9128], ["O", 0.5291, 0.4387, 0.8707], ["O", 0.4039, 0.8221, 0.8953], ["O", 0.1523, 0.142, 0.9875], ["O", 0.0976, 0.0006, 0.5585], ["O", 0.9765, 0.4026, 0.7128], ["La", 0.8983, 0.2647, 0.5408], ["Hf", 0.1901, 0.7137, 0.746], ["O", 0.0961, 0.4362, 0.7897], ["Hf", 0.9683, 0.8456, 0.8023], ["La", 0.4114, 0.5709, 0.6944], ["Hf", 0.0053, 0.8326, 0.9124], ["O", 0.591, 0.078, 0.5684], ["La", 0.7518, 0.7073, 0.9592], ["La", 0.5891, 0.7003, 0.5101], ["La", 0.6438, 0.7794, 0.7533], ["Hf", 0.1664, 0.6589, 0.6296], ["O", 0.7886, 0.5085, 0.9561], ["O", 0.6154, 0.9807, 0.7615], ["O", 0.1065, 0.7751, 0.9631], ["O", 0.0041, 0.2606, 0.9548], ["O", 0.4194, 0.9588, 0.6291], ["O", 0.8004, 0.3769, 0.7757], ["Hf", 0.6594, 0.0451, 0.7074], ["O", 0.3074, 0.2988, 0.4909], ["La", 0.9255, 0.5286, 0.7811]]}, "structure_after_r2scan": {"lattice_angstrom": [[11.771, 0.0, 0.0], [0.0, 11.771, 0.0], [0.0, 0.0, 33.44]], "sites_fractional": [["Al", 0.0518, 0.0047, 0.4443], ["In", 0.2374, 0.2355, 0.4362], ["Al", 0.9681, 0.474, 0.4525], ["In", 0.2783, 0.7588, 0.4327], ["Al", 0.4584, 0.9863, 0.4413], ["In", 0.7699, 0.2528, 0.4418], ["Al", 0.526, 0.5267, 0.4383], ["In", 0.7405, 0.7637, 0.4287], ["As", 0.1021, 0.3792, 0.4005], ["As", 0.3819, 0.1278, 0.3932], ["As", 0.1212, 0.8685, 0.3936], ["As", 0.3925, 0.6169, 0.3911], ["As", 0.6174, 0.3671, 0.3997], ["As", 0.8994, 0.1142, 0.4004], ["As", 0.5933, 0.8842, 0.3922], ["As", 0.8932, 0.6257, 0.4009], ["Al", 0.998, 0.2472, 0.354], ["In", 0.2497, 0.9997, 0.3507], ["Al", 0.9999, 0.7473, 0.3526], ["In", 0.2426, 0.4939, 0.353], ["Al", 0.502, 0.2511, 0.3525], ["In", 0.7508, 0.0028, 0.3544], ["Al", 0.499, 0.7492, 0.3494], ["In", 0.7519, 0.5008, 0.3554], ["As", 0.1142, 0.125, 0.308], ["As", 0.3858, 0.375, 0.308], ["As", 0.1142, 0.625, 0.308], ["As", 0.3858, 0.875, 0.308], ["As", 0.6142, 0.125, 0.308], ["As", 0.8858, 0.375, 0.308], ["As", 0.6142, 0.625, 0.308], ["As", 0.8858, 0.875, 0.308], ["Al", 0.0, 0.0, 0.264], ["In", 0.25, 0.25, 0.264], ["Al", 0.0, 0.5, 0.264], ["In", 0.25, 0.75, 0.264], ["Al", 0.5, 0.0, 0.264], ["In", 0.75, 0.25, 0.264], ["Al", 0.5, 0.5, 0.264], ["In", 0.75, 0.75, 0.264], ["As", 0.1142, 0.375, 0.22], ["As", 0.3858, 0.125, 0.22], ["As", 0.1142, 0.875, 0.22], ["As", 0.3858, 0.625, 0.22], ["As", 0.6142, 0.375, 0.22], ["As", 0.8858, 0.125, 0.22], ["As", 0.6142, 0.875, 0.22], ["As", 0.8858, 0.625, 0.22], ["Al", 0.0, 0.25, 0.176], ["In", 0.25, 0.0, 0.176], ["Al", 0.0, 0.75, 0.176], ["In", 0.25, 0.5, 0.176], ["Al", 0.5, 0.25, 0.176], ["In", 0.75, 0.0, 0.176], ["Al", 0.5, 0.75, 0.176], ["In", 0.75, 0.5, 0.176], ["As", 0.1142, 0.125, 0.132], ["As", 0.3858, 0.375, 0.132], ["As", 0.1142, 0.625, 0.132], ["As", 0.3858, 0.875, 0.132], ["As", 0.6142, 0.125, 0.132], ["As", 0.8858, 0.375, 0.132], ["As", 0.6142, 0.625, 0.132], ["As", 0.8858, 0.875, 0.132], ["Al", 0.9939, 0.0074, 0.0897], ["In", 0.2449, 0.2576, 0.0876], ["Al", 0.9991, 0.5054, 0.0864], ["In", 0.2465, 0.7522, 0.0904], ["Al", 0.5019, 0.0023, 0.0871], ["In", 0.7477, 0.2503, 0.0876], ["Al", 0.4983, 0.4968, 0.0893], ["In", 0.7497, 0.7536, 0.0876], ["As", 0.1255, 0.3974, 0.0395], ["As", 0.3856, 0.133, 0.0451], ["As", 0.1214, 0.893, 0.0501], ["As", 0.3782, 0.621, 0.0494], ["As", 0.5951, 0.3604, 0.0428], ["As", 0.8907, 0.1351, 0.0417], ["As", 0.6219, 0.8852, 0.0408], ["As", 0.8891, 0.6335, 0.041], ["Al", 0.0337, 0.2459, 0.0022], ["In", 0.2421, 0.0212, 0.0021], ["Al", 0.0089, 0.7943, 0.0023], ["In", 0.282, 0.5086, 0.991], ["Al", 0.4562, 0.2674, 0.9931], ["In", 0.7781, 0.9983, 0.9949], ["Al", 0.4944, 0.7402, 0.0079], ["In", 0.7146, 0.5086, 0.0085], ["O", 0.3759, 0.1555, 0.7716], ["La", 0.8758, 0.2311, 0.6611], ["O", 0.7538, 0.1581, 0.8249], ["La", 0.2031, 0.3594, 0.6088], ["O", 0.1866, 0.7842, 0.5968], ["O", 0.1081, 0.974, 0.6525], ["O", 0.5812, 0.7619, 0.8182], ["O", 0.6274, 0.6315, 0.448], ["O", 0.1185, 0.1583, 0.808], ["O", 0.0727, 0.2349, 0.6386], ["Hf", 0.3857, 0.905, 0.6844], ["O", 0.077, 0.6848, 0.809], ["Hf", 0.1272, 0.3056, 0.839], ["O", 0.3899, 0.6186, 0.851], ["O", 0.4061, 0.8143, 0.9761], ["O", 0.2765, 0.3907, 0.8419], ["O", 0.3535, 0.8981, 0.4601], ["O", 0.3003, 0.7458, 0.7927], ["La", 0.8128, 0.1113, 0.8864], ["O", 0.5445, 0.5537, 0.7491], ["O", 0.0934, 0.8432, 0.7526], ["O", 0.3084, 0.1846, 0.6538], ["Hf", 0.4948, 0.9067, 0.5714], ["La", 0.19, 0.6055, 0.8602], ["O", 0.5419, 0.0706, 0.4713], ["Hf", 0.6681, 0.0201, 0.5053], ["La", 0.7615, 0.718, 0.8556], ["La", 0.8997, 0.4282, 0.9105], ["O", 0.3957, 0.9545, 0.8186], ["O", 0.3888, 0.3808, 0.9678], ["O", 0.2467, 0.6808, 0.4881], ["O", 0.2133, 0.2199, 0.8911], ["O", 0.6497, 0.8705, 0.6023], ["O", 0.8153, 0.9779, 0.5427], ["O", 0.8246, 0.4114, 0.5696], ["O", 0.1099, 0.2951, 0.5522], ["La", 0.4944, 0.1688, 0.6223], ["O", 0.3655, 0.2372, 0.5725], ["O", 0.9975, 0.0201, 0.916], ["La", 0.234, 0.0208, 0.7832], ["O", 0.8028, 0.602, 0.615], ["O", 0.8762, 0.3705, 0.4694], ["O", 0.4854, 0.3108, 0.6998], ["O", 0.8474, 0.1624, 0.5954], ["La", 0.9318, 0.5851, 0.5547], ["O", 0.139, 0.1086, 0.4652], ["O", 0.7557, 0.8954, 0.6996], ["Hf", 0.0814, 0.1664, 0.9216], ["O", 0.2892, 0.6142, 0.9379], ["O", 0.5794, 0.8722, 0.5195], ["O", 0.8423, 0.74, 0.7886], ["O", 0.1515, 0.792, 0.8884], ["La", 0.9171, 0.5519, 0.6775], ["O", 0.7675, 0.2904, 0.8995], ["O", 0.5539, 0.3222, 0.79], ["O", 0.0392, 0.5232, 0.4943], ["O", 0.3328, 0.608, 0.634], ["O", 0.4783, 0.1724, 0.9548], ["La", 0.9149, 0.1811, 0.7721], ["O", 0.5133, 0.1202, 0.8749], ["O", 0.1015, 0.5476, 0.5926], ["O", 0.0506, 0.4633, 0.8597], ["O", 0.0233, 0.9038, 0.481], ["Hf", 0.2721, 0.8013, 0.9363], ["O", 0.7519, 0.1729, 0.724], ["O", 0.4885, 0.0553, 0.6963], ["O", 0.7043, 0.9914, 0.9385], ["La", 0.2222, 0.8408, 0.5278], ["O", 0.7473, 0.1773, 0.4982], ["La", 0.4208, 0.4693, 0.801], ["Hf", 0.0485, 0.8902, 0.6028], ["Hf", 0.4203, 0.7915, 0.8324], ["O", 0.7654, 0.9046, 0.4704], ["O", 0.2729, 0.5301, 0.7483], ["Hf", 0.7588, 0.0129, 0.6], ["O", 0.6313, 0.7279, 0.9062], ["O", 0.9995, 0.1108, 0.7068], ["O", 0.8861, 0.9249, 0.6266], ["Hf", 0.6958, 0.4554, 0.6074], ["La", 0.6558, 0.386, 0.7288], ["O", 0.211, 0.2639, 0.7177], ["La", 0.9645, 0.9081, 0.6991], ["La", 0.6913, 0.3566, 0.8387], ["O", 0.2718, 0.9723, 0.9435], ["O", 0.2756, 0.7542, 0.702], ["O", 0.6849, 0.0907, 0.6485], ["O", 0.582, 0.6381, 0.9849], ["La", 0.6941, 0.7402, 0.6484], ["O", 0.5645, 0.5697, 0.6384], ["O", 0.5923, 0.5295, 0.5602], ["O", 0.0499, 0.5827, 0.737], ["O", 0.9376, 0.9854, 0.778], ["La", 0.5433, 0.0992, 0.8046], ["La", 0.4989, 0.9925, 0.9267], ["Hf", 0.1308, 0.4176, 0.725], ["O", 0.5112, 0.7913, 0.6974], ["O", 0.9003, 0.8682, 0.9774], ["La", 0.2378, 0.4903, 0.5026], ["Hf", 0.8889, 0.8537, 0.512], ["La", 0.405, 0.2788, 0.8966], ["O", 0.8031, 0.527, 0.8519], ["O", 0.4644, 0.4957, 0.484], ["Hf", 0.4498, 0.5862, 0.5918], ["O", 0.3512, 0.4744, 0.5624], ["O", 0.5855, 0.3258, 0.596], ["Hf", 0.1489, 0.1273, 0.6746], ["Hf", 0.3741, 0.1933, 0.7133], ["O", 0.7702, 0.6431, 0.7064], ["O", 0.272, 0.0229, 0.712], ["O", 0.0261, 0.7312, 0.6567], ["O", 0.1571, 0.4961, 0.6701], ["La", 0.2303, 0.1417, 0.5339], ["La", 0.489, 0.3424, 0.5315], ["O", 0.8116, 0.6996, 0.5104], ["O", 0.3548, 0.9724, 0.5468], ["O", 0.9917, 0.2381, 0.8758], ["O", 0.4523, 0.7351, 0.5657], ["O", 0.7592, 0.3977, 0.6607], ["La", 0.4903, 0.5938, 0.9125], ["O", 0.9275, 0.8672, 0.8566], ["O", 0.9814, 0.785, 0.5576], ["O", 0.8944, 0.7155, 0.9126], ["O", 0.5188, 0.4283, 0.874], ["O", 0.3948, 0.8151, 0.8929], ["O", 0.1328, 0.1498, 0.9821], ["O", 0.1056, 0.992, 0.5616], ["O", 0.9737, 0.3743, 0.7063], ["La", 0.9045, 0.2553, 0.5392], ["Hf", 0.1831, 0.6941, 0.7523], ["O", 0.0732, 0.374, 0.7843], ["Hf", 0.9745, 0.8349, 0.8002], ["La", 0.4175, 0.5993, 0.6979], ["Hf", 0.0039, 0.8451, 0.9118], ["O", 0.5995, 0.0596, 0.5647], ["La", 0.7509, 0.7305, 0.9592], ["La", 0.6104, 0.6797, 0.514], ["La", 0.6588, 0.7657, 0.7515], ["Hf", 0.1639, 0.6496, 0.6341], ["O", 0.778, 0.5289, 0.9525], ["O", 0.6187, 0.9681, 0.7604], ["O", 0.105, 0.7814, 0.9628], ["O", 0.9883, 0.286, 0.9544], ["O", 0.4202, 0.9332, 0.6292], ["O", 0.8033, 0.3807, 0.7789], ["Hf", 0.6635, 0.0367, 0.7072], ["O", 0.3062, 0.2977, 0.4899], ["La", 0.9387, 0.5208, 0.7952]]}, "definitions": "The barrier for holes is the channel's valence edge less the insulator's, and that for electrons is the insulator's conduction edge less the channel's. By our own rule, the glass's valence edge passes over one filled level for every 20 anions, which in oxides usually puts it 0.2 to 0.7 eV under the highest, and with nitrogen can put it further. Its conduction edge passes over up to as many empty levels that are spread over fewer than ten atoms.", "run_times": ["r²SCAN and HSE06 on the channel's crystal in our DFT code (8 atoms): 322 s on 16 vCPUs (Intel Xeon).", "melt, quench and vibrations of the glass with PET-MAD, 6 runs (100 atoms): 1,805 to 3,463 s each on 4 vCPUs (AMD EPYC).", "r²SCAN relaxation of the glass in our DFT code, 6 runs (100 atoms): 272 to 474 s each on 16 vCPUs (AMD EPYC, Intel Xeon).", "levels of the glass in our DFT code, once with HSE06 and twice with dielectric-dependent PBE0, 6 runs (100 atoms): 453 to 999 s each on 16 vCPUs (AMD EPYC, Intel Xeon).", "melt and quench of the insulator on the channel with PET-MAD, 10 runs (235 atoms): 519 to 1,931 s each on 16 vCPUs (AMD EPYC, Intel Xeon).", "r²SCAN relaxation of the stack in our DFT code, 10 runs (235 atoms): 306 to 987 s each on 16 vCPUs (AMD EPYC, Intel Xeon)."]}